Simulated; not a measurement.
{"formula": "ScAuGe", "space_group": "P-62m", "property": "plasma frequency and Fermi velocity", "method": {"name": "r²SCAN", "program": "The DFT code and BoltzTraP2 26.3.1", "known_error": "In our tests on 28 metals, its plasma frequencies missed the measured ones by 13% in the median and were mostly too high, most of all in the magnets Fe and FeSn, at 1.7 and 2.6 times the measured."}, "notes": ["BoltzTraP2 interpolated the bands from 680 irreducible k-points. The sums over the Fermi surface are at 300 K, without spin–orbit coupling. The plasma frequency is Drude's, unscreened. All electrons are taken to have one mean free path λ, which isn't calculated. Correlations that make electrons heavier are left out."], "caution": "Some of these results are doubtful; see the notes after them.", "structure": {"cell": {"a": 6.903, "c": 3.977}, "sites": [["Sc", "3f", 0.4109, 0, 0], ["Au", "3g", 0.7341, 0, 0.5], ["Ge", "1a", 0, 0, 0], ["Ge", "2d", "1/3", "2/3", 0.5]], "relaxed_in": "r²SCAN", "starting_structure": "a calculated one from the Open Quantum Materials Database"}, "values": {"plasma_frequency_eV": 1.31, "rms_fermi_velocity_1e5_m_per_s": 2.65, "resistivity_times_mean_free_path_1e-16_ohm_m2": 89.9, "lowest_plasma_frequency_eV": 0.94, "highest_plasma_frequency_eV": 1.83, "resistivity_times_mean_free_path_along_best_axis_1e-16_ohm_m2": 48.2, "resistivity_times_mean_free_path_along_worst_axis_1e-16_ohm_m2": 158}, "ground_state": {"method": "r²SCAN", "program": "dft", "energy_above_hull_meV_per_atom": 17, "magnetic_order": "none"}, "notes_on_the_results": {"notes": ["The plasma frequency is 0.94 eV in the ab plane and 1.83 along c, with a root mean square of 1.31. On their own k-mesh, these sums have 0.17 states per eV and atom at the Fermi level.", "The resistivity times λ is 158 × 10⁻¹⁶ Ω m² in the ab plane and 48.2 along c, with a harmonic mean of 89.9.", "In this method it has few carriers, whose number rests on a slight overlap of the bands, so these figures are only rough.", "The remaining notes are on the crystal's structure and ground state.", "The crystal lies 17 meV per atom above another structure of this formula, a measured one (COD 1510169) in space group P6_3mc."]}, "run_times": {"this_property": ["r²SCAN single point with band energies, 2 runs (9 atoms, 360 k-points): 27 s (bands at 56 k-points) and 38 s (bands at 126 k-points) on 4 vCPUs (Intel Xeon).", "r²SCAN single point with band energies, 5 runs (9 atoms, 360 k-points): from 13 s (bands at 320 k-points) to 35 s (bands at 680 k-points) on 16 vCPUs, summing to 2.1 min.", "BoltzTraP2, band interpolation and Boltzmann transport, 4 runs (9 atoms, 6 bands): from 2 s (56 irreducible k-points) to 5 s (680 irreducible k-points) on 4 vCPUs (Intel Xeon), summing to 12 s.", "Together these used 39 vCPU-minutes."]}}